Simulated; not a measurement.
{"property": "XPS core-level shifts at a defect", "host": "litharge-type SnO", "formula": "SnO", "space_group": "P4/nmm", "defect": "Na on a site of Sn", "symbol": "Na_Sn(-1)", "charge": -1, "series": ["Core-level shifts of the host's atoms around a guest on a site of Sn in litharge-type SnO"], "method": "Every value is calculated by DFT, and not measured, in the plane-wave PAW program VASP 6.6.1. The cell has 120 sites, on a lattice from r²SCAN in our DFT code, with one mean-value k-point, a cutoff of 410 eV, a finer grid for the density than usual and the PAW files Na_pv, O and Sn_d. The start is the lowest state of this charge in an earlier search of many sites, shapes and spins, in r²SCAN and HSE06. Its relaxation is in the meta-GGA r²SCAN, as a closed shell. That state's bonds, charges and core levels are used to choose at most three atoms, within 5.5 Å of the defect. On that structure, r²SCAN, the screened hybrid HSE06 and the GGA PBEsol give each one's binding energy as the difference of two total energies (ΔSCF), without and with a whole core hole. Its electron leaves the cell, the valence electrons relax, and the atoms and the other core electrons are held. The hole has no spin, and there is no spin–orbit coupling. Such an energy holds a constant of the PAW file, so only its shift is given, from a reference in the same supercell. Our own code aligns each cell with the perfect one by its far atoms' core levels, and takes out the potential of a charged defect's images, as Kumagai and Oba's point charges (Phys. Rev. B 89, 195205) in the crystal's calculated static permittivity. Bader charges are from critic2, with the smooth valence density summed in the whole density's basins, so they can differ from all-electron ones. The warm-ups start from neutral atoms' density, which in a charged cell draws a harmless warning from VASP's mixer (BRMIX).", "definitions": "A positive shift is to a higher binding energy. It's that between two peaks of one sample, with one Fermi level, in the limit of few defects. A defect that moves the Fermi level also moves all the peaks together, which isn't counted. A charged defect's own potential is counted, with no screening by free carriers or by a nearby defect of the other sign. The initial-state part is from the Kohn–Sham core level in the ground state, and the screening part is the rest, which is negative where the electrons screen the hole better than at the reference. The final state is the one that an SCF with a closed shell reached, and there are no satellites, widths or intensities. Few atoms lie beside a dilute defect, so a shift doesn't show that its peak could be seen. A small v is a vacancy.", "lab_check": "This method missed its lab check, whose mark was a mean miss of 25%. On 36 shifts of a host's atom with one or two known bonds changed, r²SCAN's mean miss was 0.63 eV, or 56% of the measured shifts' mean size (59% in HSE06 and 52% in PBEsol). Of the 34 that were measured at 0.3 eV or more, it gave 33 the right sign and 1 almost no shift, but it gave the smaller shift of Si–H in silicon the wrong sign. All are lines of O, C, Si, Ge or As, so no metal's line was checked, and none was measured at a lone defect in a bulk crystal. They are of the same bond at a surface, at an interface or in a film, where its strain, screening and charge differ. Our shift was too large in 13 of the 14 where our defect was charged (mostly O–H), and too small in 15 of the 22 where it was neutral. On 6 shifts between two forms of a guest, mostly in heavily doped or implanted samples, r²SCAN's mean miss was 2.55 eV (89%), with every sign right. Most of that miss is from two shifts in SiO₂ between forms of opposite charge, which it made about 2.5 times too large.", "known_error": "In our tests in r²SCAN, a cell about twice as large moved 35 shifts at 16 charged defects by a mean 0.02 eV (1.5% of their mean size) and at most 0.08, and 12 shifts at 6 neutral ones by a mean 0.04 eV (6%) and at most 0.15, at a deep defect in silicon. A cutoff of 600 eV with harder PAW files for the light elements moved 20 shifts by a mean 0.01 eV (0.7%). Like atoms' core levels in the perfect cells differ by up to 0.04 eV, and mostly by under 0.01, so a shift of under 0.1 eV means little. Searching 61 defects again, with three times the random moves, found a lower state at 7 of their 183 stable charges (4%).", "notes": ["Na's own line isn't given, as this defect is the reference for Na's other forms in this crystal."], "lines": [{"line": "O 1s", "atom": "O2", "which": "the O whose bonds the defect changes most, or one of several such, which is on or near a site of its own, 2.3 Å from the nearest part of the defect", "neighbours_in_r²SCAN": "3 Sn at 2.13 to 2.16 Å and 1 Na at 2.30 Å", "Bader_charge_in_r²SCAN_e": -1.33, "against": "the line of O in the perfect crystal", "shift_eV": {"r²SCAN": -0.5, "HSE06": -0.5, "PBEsol": -0.48}, "agreement_between_methods": "The three methods agree on the sign. They span 0.02 eV, or 4% of their mean size.", "parts_in_r²SCAN_eV": {"initial_state": -0.68, "screening": 0.18}, "alignment_and_images_included_in_r²SCAN_eV": -0.27, "reference_sites_in_r²SCAN": [{"neighbours": "4 Sn at 2.23 Å", "Bader_charge_e": -1.32}]}, {"line": "Sn 3d", "atom": "Sn6", "which": "of the Sn at and around the defect, the one with the largest initial-state shift, which is on or near a site of its own, 3.4 Å from the nearest part of the defect", "neighbours_in_r²SCAN": "4 O at 2.16 to 2.28 Å", "Bader_charge_in_r²SCAN_e": 1.32, "against": "the line of Sn in the perfect crystal", "shift_eV": {"r²SCAN": -0.37, "HSE06": -0.37, "PBEsol": -0.34}, "agreement_between_methods": "The three methods agree on the sign. They span 0.03 eV, or 8% of their mean size.", "parts_in_r²SCAN_eV": {"initial_state": -0.37, "screening": 0.0}, "alignment_and_images_included_in_r²SCAN_eV": -0.26, "reference_sites_in_r²SCAN": [{"neighbours": "4 O at 2.23 Å", "Bader_charge_e": 1.32}]}], "structure_in_r²SCAN": {"shape": "One Na lies on a 4-fold site of Sn, with 4 O at 2.30 to 2.31 Å.", "largest_force_eV_per_Å": 0.02, "triplet_above_the_closed_shell_at_this_structure_and_k_point_eV": 0.84, "nearest_and_most_shifted_atoms": {"columns": "atom, x, y and z (Å from the defect's middle), Bader charge (e), and initial-state shift (eV; O 1s and Sn 3d) from its own site in the perfect crystal, or for one of the defect's own atoms from its reference", "rows": ["Na1 0.000 0.000 0.000 +0.86 –", "O2 0.011 2.026 1.097 -1.33 -0.68", "O3 -0.011 -2.027 1.097 -1.33 -0.67", "O4 2.042 -0.019 1.084 -1.33 -0.66", "O5 -2.043 0.017 1.086 -1.33 -0.66", "Sn6 1.889 1.860 2.150 +1.32 -0.37", "Sn7 -1.889 -1.861 2.152 +1.32 -0.37", "Sn8 1.874 -1.887 2.147 +1.32 -0.36", "Sn9 -1.875 1.887 2.148 +1.32 -0.36", "Sn10 0.018 3.776 -0.117 +1.31 -0.34", "Sn11 -0.020 -3.776 -0.117 +1.31 -0.34", "Sn12 3.803 -0.020 -0.114 +1.31 -0.33", "Sn13 -3.805 0.018 -0.111 +1.31 -0.33", "Sn14 1.881 1.890 -2.794 +1.30 -0.07", "Sn15 1.882 -1.888 -2.795 +1.30 -0.06", "Sn16 -1.887 1.889 -2.793 +1.30 -0.06"]}, "primitive_cell_Å": ["3.8079 0.0000 0.0000", "0.0000 3.8079 0.0000", "0.0000 0.0000 4.9387"], "supercell_matrix": [[-1, -2, 2], [2, 1, 2], [-2, 3, 0]], "nearest_image_Å": 13}, "run_times": ["r²SCAN relaxation in VASP, with core levels and a triplet's single point (120 atoms): 741 s on 16 vCPUs (AMD EPYC).", "r²SCAN relaxation of the perfect cell in VASP, with core levels (120 atoms): 508 s on 16 vCPUs (AMD EPYC).", "r²SCAN single point in VASP, and its Bader charges in critic2, 2 runs (120 atoms): 491 to 544 s each on 16 vCPUs (AMD EPYC).", "r²SCAN single points without a core hole and with each, in VASP, from a semilocal warm-up, 3 runs (120 atoms): 385 to 986 s each on 16 vCPUs (AMD EPYC).", "HSE06 single point without a core hole, in VASP, from a semilocal warm-up, 2 runs (120 atoms): 1,438 to 1,614 s each on 16 vCPUs (AMD EPYC).", "HSE06 single point with a core hole, in VASP, from a semilocal warm-up, 4 runs (120 atoms): 1,216 to 1,722 s each on 16 vCPUs (AMD EPYC, Intel Xeon).", "PBEsol single points without a core hole and with each, in VASP, from a semilocal warm-up, 3 runs (120 atoms): 322 to 507 s each on 16 vCPUs (AMD EPYC, Intel Xeon).", "PBEsol single point without a core hole, in VASP, from a semilocal warm-up (120 atoms): 215 s on 16 vCPUs (AMD EPYC)."]}